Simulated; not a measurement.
{"property": "capture of carriers at a defect's level", "host": "Hf₀.₅Zr₀.₅O₂ in hafnia's polar orthorhombic form, with Hf and Zr in alternate (001) planes", "formula": "HfZrO4", "space_group": "Pc", "defect": "C on a site of O next to a vacancy of O", "symbol": "C_O–v_O", "level": "(+2/+1)", "lies_on": "site 3 of O's 4 kinds (2 Hf and 2 Zr at a mean 2.19 Å in the crystal) and site 4 of O's 4 kinds (2 Hf and 2 Zr at a mean 2.19 Å in the crystal)", "method": "Every value is calculated by DFT, and not measured, in our plane-wave PAW DFT code. Each is under its method's name: the screened hybrid HSE06; DD-r²SCAN, which is r²SCAN with a share of 1/ε∞ = 0.205 of unscreened exact exchange; the middle-range hybrid HISS; or plain r²SCAN, whose gap is too narrow. The cell has 144 sites, on r²SCAN's lattice, with one mean-value k-point and smooth cutoffs centred on 510 eV (HSE06 and HISS) and 540 eV (DD-r²SCAN and r²SCAN). Each charge's start came from a search of many sites, shapes and spins in r²SCAN and HSE06, on an earlier build. HSE06 relaxed those starts. To find two states that a downhill path joins, one charge's structure is then given the other charge and relaxed. Each method relaxed both states at those spins, and followed each along the line through the minima, with closed shells kept unpolarised. Lower electronic states were searched for at both minima's structures, and not at the other points. The points take a looser SCF tolerance than the default, which moved a test's energy by under 0.2 meV. Where the carrier leaves its orbital on the defect, the difference of the two curves is extended as a straight line. Levels have Kumagai and Oba's correction (Phys. Rev. B 89, 195205), and count from that method's own band edges. The ions beyond the cell are added, as a second vibration that a point charge displaces, to the relaxation energies, Huang–Rhys factors, light, barriers and cross-sections. Cross-sections follow Alkauskas, Yan and Van de Walle (Phys. Rev. B 90, 075202), on each method's anharmonic curves. All take HSE06's electron–phonon coupling with the bands within 26 meV of the edge, uncorrected for the cell's charge, and a point charge's Sommerfeld factor at HSE06's harmonic mean mass. That analysis is by our own code. There is no spin–orbit coupling, dispersion term, vibrational entropy or narrowing of the gap by vibrations.", "lab_check": {"result": "This kind missed most of the marks that were set before it was compared with measurements. Only its levels passed. The figures are HSE06's, mostly for Si, Ge and GaN, and no gate oxide or silicon nitride was checked.", "levels": "Passed in HSE06 and DD-r²SCAN, and missed in the other two. 55 of 57 were found, and missed by 0.13 eV on average (10% of the gap), and by up to 0.67. DD-r²SCAN's missed by 0.13, HISS's by 0.18 and r²SCAN's by 0.28. Differences within a host missed by 0.14 eV, which is 90% of their mean size, though those over 0.2 eV had the right sign in 93% of pairs. The only three in oxides (Ga₂O₃ and ZnO) were all about 0.4 eV too shallow (34 to 71% of their depth). HSE06's gaps of GaN and AlN are 8% too narrow, and the other hybrids' 5 to 16% too wide. Oxides' gaps may be further off.", "relaxation_energies": "Missed. 20 were too large by 0.17 eV on average (53% of the measured mean), as an offset and not a factor, and the other hybrids' were larger still. In GaN about 0.07 eV of that comes from how the measured ones are defined. Changes within a host were good to 28%, and those over 0.1 eV had the right sign in 96% of pairs. Ten phonon energies were 37% too low, largely as they leave out the ions beyond the cell.", "light": "Missed. All 16 energies were too low, by 0.45 eV on average (17%; DD-r²SCAN's missed by 12% and HISS's by 11%) and by up to 1.3 in ZnO, though changes over 0.2 eV within a host all had the right sign. Ten widths in GaN were within 11% on average, but their order was unreliable.", "cross_sections": "Missed badly. 30 of 44 got a value. The 16 that release under three times their relaxation energy were off by a median factor of 10, and by up to 10⁵. The other 14 were off by a median factor of about 6,000, and by up to 10¹⁰ or more, nearly all too low, as were all 7 at attractive centres.", "barriers": "Missed. The cross-sections' own had a value for only 11, which missed by 0.02 eV on average, or as much as their size. Of the 16 classical barriers on the curves, 8 were under 0.1 eV, and the rest were 0.12 to 2.3 eV. So a high barrier or a small cross-section here doesn't show that the real capture is slow."}, "known_error": "A random sample, of 69 levels of 25 defects, was repeated in HSE06 in a cell about twice as large, at one k-point. In gaps over 2 eV the levels moved by 0.3% of the gap on average, the relaxation energies by 1.5% of their mean and the barriers by 5% of theirs. In narrower gaps those were 1.3%, 7% and 27%, the last mostly in a few cases. Cross-sections typically moved under twofold, but at worst by over 10⁵ (in Ge). By the later, fuller set of those repeats, about one in nine distances between the minima, and one in seven Huang–Rhys factors, moved by 10% or more. Searching 26 crossings in all coordinates changed their barriers by about 20% of their mean, and lowered 5 by over 0.1 eV. In a small cell, VASP's HSE06 repeated 172 sums of the two relaxation energies to 0.3% of their mean in the wider gaps, and to 0.5% in the narrower. In one more it ended in another electronic state, and was 55% higher. A barrier that rests on an extended curve is rough. Searching 61 defects again, with three times the random moves, found a lower state at 7 of their 183 stable charges (4%).", "definitions": "Q is the mass-weighted distance along the straight line from the higher charge's minimum (x = 0) to the lower's (x = 1). A charge's relaxation energy is its energy at the other's structure above its own minimum. Its phonon energy is from the cell's curvature along Q about that minimum, and its Huang–Rhys factor counts the phonons in its relaxation. A barrier on the curves is the least classical energy at which the two states meet, with the carrier at its band's edge. Tunnelling or a crossing off the line can make a real activation energy far lower, and a repulsive centre's field adds to it. Marcus's is (released − λ)²/4λ, for the mean relaxation energy λ, where the two are within twofold. A capture is inverted if it releases more than the final charge's relaxation energy. Light's energies are vertical ones, between the level and that band's edge. They're given where they lie in the gap and both charges keep the carrier on the defect, and don't show that it glows. A width is at half height, for a Gaussian. It takes one vibration along the line for all those in the cell, and so is narrower than they would give wherever soft and stiff ones both take part. A cross-section is for direct capture by many phonons alone, into one final structure, and is the coefficient over √(3kT/m), with the density-of-states mass. It leaves out capture through excited or hydrogen-like states, other vibrations, Auger capture and light, so a real one can be far larger. The carrier is taken to be in its band, though many oxides trap holes by themselves. A host's atom between the sites, with an empty site beside it, has sometimes just swung aside by about 1 Å, with its bonds whole. A small v is a vacancy.", "notes_with_values_in_HSE06_unless_they_name_another_method": ["In this host HSE06 traps a hole with no defect, about 0.35 eV from its band's edge. So a defect binds one only by as much as its level is deeper than that.", "Some of these results are doubtful; see the notes after them."], "band_gap_eV": {"HSE06": 5.62, "DD-r²SCAN": 6.33, "HISS": 6.49, "r²SCAN": 4.47}, "level_above_valence_band_eV": {"HSE06": 2.86, "DD-r²SCAN": 3.06, "HISS": 3.39, "r²SCAN": 1.93}, "distance_between_the_minima_u½Å": {"HSE06": 4.98, "DD-r²SCAN": 4.94, "HISS": 4.94, "r²SCAN": 5.03}, "longest_move_of_an_atom_Å": {"HSE06": 0.56, "DD-r²SCAN": 0.56, "HISS": 0.56, "r²SCAN": 0.56}, "part_of_each_relaxation_energy_from_ions_beyond_the_cell_eV": 0.29, "states": [{"charge": 2, "net_spin_μB": 0, "structure_in_HSE06": "One C lies 0.80 Å from a 4-fold site of O, with 1 O at 1.61 Å, 2 Hf at 2.12 to 2.26 Å and 2 Zr at 2.33 to 2.80 Å. A 4-fold site of O is empty, 1.99 Å from the C. Of the host's other atoms, these have drawn together: Hf–O from 3.28 to 2.57 Å.", "relaxation_energy_eV": {"HSE06": 1.75, "DD-r²SCAN": 1.71, "HISS": 1.82, "r²SCAN": 1.49}, "phonon_energy_meV": {"HSE06": 39, "DD-r²SCAN": 38, "HISS": 41, "r²SCAN": 34}, "Huang_Rhys_factor": {"HSE06": 41.0, "DD-r²SCAN": 41.0, "HISS": 41.0, "r²SCAN": 39.0}}, {"charge": 1, "net_spin_μB": 1, "structure_in_HSE06": "One C lies 0.42 Å from a 4-fold site of O, with 2 Hf at 2.16 to 2.19 Å, 2 Zr at 2.32 to 2.45 Å and 3 O at 2.53 to 2.79 Å. A 4-fold site of O is empty, 2.11 Å from the C. Of the host's other atoms, these have drawn together: Zr–O from 3.23 to 2.61 Å.", "relaxation_energy_eV": {"HSE06": 2.34, "DD-r²SCAN": 2.57, "HISS": 2.61, "r²SCAN": 2.31}, "phonon_energy_meV": {"HSE06": 33, "DD-r²SCAN": 34, "HISS": 35, "r²SCAN": 32}, "Huang_Rhys_factor": {"HSE06": 65.0, "DD-r²SCAN": 71.0, "HISS": 70.0, "r²SCAN": 67.0}}], "electron_capture": {"reaction": "C_O–v_O(+2) + e⁻ → C_O–v_O(+1)", "centre": "attractive", "energy_released_eV": {"HSE06": 2.75, "DD-r²SCAN": 3.27, "HISS": 3.11, "r²SCAN": 2.53}, "barrier_rests_on_an_extended_curve_in": "HSE06, DD-r²SCAN, HISS and r²SCAN", "barrier_on_the_curves_eV": {"HSE06": 0.01, "DD-r²SCAN": 0.0, "HISS": 0.01, "r²SCAN": 0.01}, "Marcus's_barrier_eV": {"HSE06": 0.06, "DD-r²SCAN": 0.15, "HISS": 0.09, "r²SCAN": 0.05}, "emitted_light_eV": {"HSE06": 0.42, "DD-r²SCAN": 0.7, "HISS": 0.5, "r²SCAN": 0.22}, "absorbed_light_that_frees_the_carrier_eV": {"HSE06": 4.5, "DD-r²SCAN": 4.98, "HISS": 4.93, "r²SCAN": 4.02}, "doubts_on_the_cross_section": "A value over 2.4e-14 cm² passes what s-wave scattering allows at 300 K, so it only shows that the capture is very fast.", "direct_multiphonon_cross_section_at_300_K_cm²": {"HSE06": 5e-13, "DD-r²SCAN": 5.5e-13, "HISS": 3.8e-13, "r²SCAN": 4.5e-13}, "its_range_among_the_hybrids_in_decades": 0.2, "in_HSE06": {"coupling_eV_per_u½Å": 0.025, "coupling_taken_at": "C_O–v_O(+1)", "Sommerfeld_factor_at_300_K": 18.0, "coefficient_at_300_K_cm³_per_s": 4.3e-06, "cross_section_cm²": {"150 K": 1.1e-12, "450 K": 3e-13}, "its_activation_energy_near_300_K_eV": -0.03}}, "hole_capture": {"reaction": "C_O–v_O(+1) + h⁺ → C_O–v_O(+2)", "centre": "repulsive", "energy_released_eV": {"HSE06": 2.86, "DD-r²SCAN": 3.06, "HISS": 3.39, "r²SCAN": 1.93}, "barrier_on_the_curves_eV": {"HSE06": "not found, as the level stops moving", "DD-r²SCAN": "not found, as the level stops moving", "HISS": "not found, as the level stops moving"}, "Marcus's_barrier_eV": {"HSE06": 0.08, "DD-r²SCAN": 0.1, "HISS": 0.15, "r²SCAN": 0.0}, "emitted_light_eV": {"HSE06": 1.12, "DD-r²SCAN": 1.35, "HISS": 1.56, "r²SCAN": 0.45}, "its_width_at_0_K_eV": {"HSE06": 0.45, "DD-r²SCAN": 0.45, "HISS": 0.46}, "absorbed_light_that_frees_the_carrier_eV": {"HSE06": 5.2, "DD-r²SCAN": 5.63, "HISS": 6.0, "r²SCAN": 4.25}, "doubts_on_the_cross_section": "The coupling along the line is very weak, as it is where symmetry forbids it, so other vibrations, or a band just past the edge, may carry the capture. In r²SCAN the curves cross close to the minimum at which the coupling was taken, where a coupling that is linear in the move vanishes, so the cross-section may be off tenfold or more, mostly by being too small.", "direct_multiphonon_cross_section_at_300_K_cm²": {"r²SCAN": 9.9e-22}, "in_HSE06": {"coupling_eV_per_u½Å": 0.0008, "coupling_taken_at": "C_O–v_O(+1)", "Sommerfeld_factor_at_300_K": 0.016}}, "agreement_between_methods": {"the_level_lies": {"in the gap's upper half": "HSE06 and HISS", "in the gap's lower half": "DD-r²SCAN and r²SCAN"}, "the_electron's_capture_is": {"inverted": "HSE06, DD-r²SCAN, HISS and r²SCAN"}, "the_hole's_capture_is": {"inverted": "HSE06, DD-r²SCAN, HISS and r²SCAN"}, "range_of_λ_among_the_hybrids_as_percent_of_its_mean": 8}, "atoms_in_HSE06": {"orbital_that_takes_the_carrier": "By Löwdin's projections at x = 0.4 and one k-point, which can make like atoms differ, it has 43% on C1 (mostly p), 17% on O1 (mostly p), 10% on Zr4 (mostly d) and 7% on Hf2 (mostly d), and 2% on the half of the atoms that is furthest from the defect.", "bonds_and_near_distances_that_change_most_Å_from_+2_to_+1": ["O1–C1 1.608 → 2.526", "Zr4–C1 2.804 → 2.317", "O1–Hf3 2.337 → 2.029", "Zr2–O11 2.877 → 2.614", "Hf1–O10 2.570 → 2.827", "Hf2–Hf1 4.106 → 3.932", "Hf2–Zr2 3.762 → 3.888", "Zr1–O9 2.250 → 2.375", "Zr3–Zr2 3.919 → 3.983"], "shortest_distances_between_a_vacancy's_neighbours_Å": ["Zr–Hf 3.70 → 3.70 (3.48 in the perfect crystal)", "Hf–Zr 3.74 → 3.77 (3.42 in the perfect crystal)", "Hf–Zr 3.76 → 3.89 (3.48 in the perfect crystal)", "Zr–Zr 3.92 → 3.98 (3.54 in the perfect crystal)", "Hf–Hf 4.11 → 3.93 (3.53 in the perfect crystal)", "Zr–Hf 4.27 → 4.21 (3.91 in the perfect crystal)"], "columns": "atom | place at x = 0, in Å from the defect's middle | move to x = 1, in Å | moments at x = 0 and 1, in μB | Bader charges likewise", "nearest_atoms": ["C1 | 0.01 0.24 -0.96 | -0.21 -0.49 -0.17 | 0.00 0.55 | -1.18 -1.63", "O1 | 0.41 1.80 -0.95 | -0.01 0.40 -0.10 | 0.00 0.07 | -1.21 -1.35", "Hf1 | -1.61 1.31 -0.13 | 0.19 -0.04 -0.09 | 0.00 0.04 | 2.61 2.62", "Hf2 | 1.57 -1.27 -0.34 | -0.03 -0.04 0.01 | 0.00 0.04 | 2.65 2.63", "O2 | -0.22 -0.20 3.27 | 0.02 0.02 0.01 | 0.00 0.00 | -1.42 -1.42", "Zr1 | 1.08 1.08 -2.85 | -0.07 0.04 0.10 | 0.00 0.07 | 2.66 2.69", "Zr2 | 1.15 1.29 2.38 | 0.07 0.07 0.08 | 0.00 0.00 | 2.74 2.73", "O3 | -0.67 2.05 1.57 | 0.05 -0.03 -0.02 | 0.00 0.00 | -1.39 -1.39", "Zr3 | -1.72 -1.39 2.39 | 0.03 0.03 -0.02 | 0.00 0.00 | 2.72 2.72", "O4 | -2.61 -0.01 1.07 | 0.08 0.03 -0.04 | 0.00 0.00 | -1.39 -1.39", "O5 | 2.57 0.15 0.96 | -0.03 -0.01 0.01 | 0.00 0.00 | -1.40 -1.41", "O6 | 2.58 0.12 -1.63 | -0.08 0.01 0.04 | 0.00 0.02 | -1.38 -1.39", "O7 | -0.70 -2.85 1.45 | -0.02 -0.02 0.01 | 0.00 0.00 | -1.37 -1.37", "Zr4 | -1.60 -1.20 -2.75 | 0.03 0.01 0.00 | 0.00 0.09 | 2.71 2.66", "O8 | 0.44 -2.80 -1.09 | 0.08 -0.19 0.10 | 0.00 0.03 | -1.38 -1.37", "Hf3 | 1.39 3.81 -0.30 | -0.04 0.03 -0.04 | 0.00 0.01 | 2.79 2.78", "O9 | 2.64 0.12 -4.16 | 0.01 -0.02 0.02 | 0.00 0.00 | -1.38 -1.38", "O10 | -3.24 2.66 1.32 | -0.02 0.04 0.05 | 0.00 0.00 | -1.40 -1.38", "O11 | 3.04 2.75 3.98 | -0.08 -0.07 -0.08 | 0.00 0.00 | -1.39 -1.40"]}, "curves_in_HSE06": {"columns": "x | Q in u½Å | the cell's energy in eV above its own minimum, of C_O–v_O(+2) | of C_O–v_O(+1). Brackets mark a point that the curve leaves out, as one charge's electrons are changing their state there or before it, and a dash one that wasn't obtained.", "points": ["-0.50 | -2.49 | 2.696 | (4.866)", "-0.41 | -2.04 | 1.475 | (3.623)", "-0.30 | -1.50 | 0.632 | (2.754)", "-0.23 | -1.15 | 0.324 | (2.429)", "0.00 | 0.00 | 0.000 | (2.051)", "0.20 | 1.00 | 0.119 | 1.903", "0.40 | 1.99 | 0.376 | 1.129", "0.60 | 2.99 | 0.695 | 0.507", "0.80 | 3.98 | 1.054 | 0.128", "1.00 | 4.98 | 1.459 | 0.000", "1.21 | 6.02 | 1.971 | 0.147", "1.42 | 7.07 | 2.651 | 0.615", "1.62 | 8.09 | 3.571 | 1.422", "1.83 | 9.10 | (4.835) | 2.624"]}, "host_crystal": {"primitive_cell_Å": ["0.0000 5.0511 0.0000", "-0.0077 0.0000 5.0781", "5.2654 0.0000 -0.0080"], "supercell_matrix": [[-2, 1, -1], [1, -2, -1], [-1, -2, 1]], "nearest_image_Å": 12.5, "means_over_directions_in_r²SCAN": {"optical_permittivity": 4.88, "static_permittivity": 23.6, "mean_longitudinal_optical_phonon_meV": 83}, "masses_of_one_band_and_valley_in_HSE06": {"electron": {"density_of_states": 1.8, "harmonic_mean": 1.8}, "hole": {"density_of_states": 2.5, "harmonic_mean": 1.7}}}, "notes_on_the_results": {"notes_with_values_in_HSE06_unless_they_name_another_method": ["This C_O–v_O(+2) lies 0.47 eV above the lowest that was found at that charge, which lies on site 1 of O's 4 kinds (1 Hf and 2 Zr at a mean 2.11 Å in the crystal) and site 2 of O's 4 kinds (2 Hf and 1 Zr at a mean 2.11 Å in the crystal). The level between the two charges' lowest states, which needs a change of site, is at 3.33 eV from the valence band's edge.", "At the other charge's structure C_O–v_O(+2) has a lower electronic state than the one whose values are given: by 0.10 eV in HSE06 (net spin 0 μB), 0.24 eV in DD-r²SCAN (net spin 0 μB), 0.18 eV in HISS (net spin 0 μB) and 0.14 eV in r²SCAN (net spin 0 μB).", "C_O–v_O(+1) is never the lowest charge (a negative U), by at least 0.37 eV: +2 and 0 are equal at 2.96 eV from the valence band's edge, though their lowest states and its own aren't all on one kind of site.", "In HSE06, DD-r²SCAN and HISS the level stops moving along the line before it reaches the valence band. An excited state, which an extended curve may follow, or other motions could still take it there, so this doesn't show that holes are captured slowly.", "In HSE06, DD-r²SCAN, HISS and r²SCAN the carrier changes its orbital on the defect between the minima. The curves keep to one orbital, so barriers beyond that change are less sure."]}, "run_times": ["HSE06 relaxation and search for lower electronic states in our DFT code, 4 runs (143 atoms): 28 to 49 s each on one H100.", "HSE06 in our DFT code: both charges' relaxations, the points of both curves, and the searches for lower electronic states (143 atoms): 305 s on one H100.", "HSE06 relaxation of the perfect supercell, and band edges in the primitive cell, in our DFT code (144 atoms): 24 s on one H200.", "HSE06 electron–phonon couplings with the band edges in our DFT code (143 atoms): 142 s on one H100.", "DD-r²SCAN in our DFT code: both charges' relaxations, the points of both curves, and the searches for lower electronic states (143 atoms): 310 s on one H100.", "DD-r²SCAN relaxation of the perfect supercell, and band edges in the primitive cell, in our DFT code (144 atoms): 24 s on one H200.", "HISS in our DFT code: both charges' relaxations, the points of both curves, and the searches for lower electronic states (143 atoms): 341 s on one H100.", "HISS relaxation of the perfect supercell, and band edges in the primitive cell, in our DFT code (144 atoms): 34 s on one H200.", "r²SCAN in our DFT code: both charges' relaxations, the points of both curves, and the searches for lower electronic states (143 atoms): 1,080 s on 32 vCPUs (Intel Xeon 6975P-C).", "r²SCAN relaxation of the perfect supercell, and band edges in the primitive cell, in our DFT code (144 atoms): 17 s on 32 vCPUs (AMD EPYC)."]}